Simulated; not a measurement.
{"formula": "Y2Mg3Pd2", "space_group": "C2/m", "property": "relaxed structure and formation energy", "method": {"name": "r²SCAN", "program": "dft", "known_error": "On alloys and other crystals with few anions or none in our tests, it missed measured formation enthalpies by 0.05 eV per atom and volumes by 1.5% on average. Its competing phases and elements may have used any of our builds. Put on one zero, their energies agreed within 0.13 meV per atom in nine of ten, but about one magnetic run in fifty ended in another state."}, "notes": ["A learned potential took the relaxation's first steps, and DFT finished it. No distortion of lower symmetry was looked for, except any that an order of spins or orbitals brings, so the crystal may be unstable against one.", "The hull is built from a list of measured and predicted phases of these elements, in the same method. Most of those were relaxed by a learned potential and then loosely by DFT, which in a few left the potential's cell as it was.", "In our tests the cohesive energies of 22 transition metals missed by 0.4 eV per atom on average, and a compound carries its elements' errors in proportion.", "The states at the Fermi level are averaged over about 0.1 eV.", "A label such as Mg1 counts that element's sites, in the structure's order.", "The formation energy is relative to hcp Y (ferromagnetic in r²SCAN, unlike the real metal; the moments lower that metal by about 40 meV per Y atom), hcp Mg and fcc Pd (ferromagnetic in r²SCAN, unlike the real metal; the moments lower that metal by about 10 meV per Pd atom).", "Our list of phases has no other structure of this formula, so none was compared."], "structure": {"cell": {"a": 10.085, "b": 4.36, "c": 7.519, "beta": 112.45}, "sites": [["Y", "4i", 0.3586, 0, 0.2127], ["Mg", "2a", 0, 0, 0], ["Mg", "4i", 0.1352, 0, 0.4413], ["Pd", "4i", 0.3512, 0, 0.8043]], "relaxed_in": "r²SCAN", "before_relaxation": {"source": "a calculated one from the Alexandria database", "space_group": "C2/m", "cell": {"a": 10.156, "b": 4.353, "c": 7.558, "beta": 112.51}, "sites": [["Y", "4i", 0.3578, 0, 0.2129], ["Mg", "2a", 0, 0, 0], ["Mg", "4i", 0.1336, 0, 0.4412], ["Pd", "4i", 0.3508, 0, 0.8031]]}}, "values": {"formation_energy_eV_per_atom": -0.593, "energy_above_hull_meV_per_atom": 6, "cohesive_energy_eV_per_atom": 3.67, "band_gap_eV": 0.0, "states_at_fermi_level_per_eV_per_atom": 0.51, "unenhanced_sommerfeld_coefficient_mJ_per_K2_per_mol_of_atoms": 1.19, "density_g_per_cm3": 5.04, "volume_Å3_per_atom": 21.83, "magnetic_order": "none", "dimensions_of_bonding": 3, "is_polar": false, "nearest_neighbours_Å": {"Mg–Pd": 2.74, "Y–Pd": 2.98}, "neighbours": {"Y": "4 Pd (1 at 2.98, 2 at 3.01 and 1 at 3.04 Å) and 8 Mg at 3.31 to 3.44 Å", "Mg1": "4 Pd at 2.74 Å, 2 Mg at 3.07 Å and 6 Y (4 at 3.33 and 2 at 3.35 Å)", "Mg2": "3 Pd (1 at 2.77 and 2 at 2.89 Å), 4 Mg (2 at 3.05, 1 at 3.07 and 1 at 3.17 Å) and 5 Y (1 at 3.31, 2 at 3.38 and 2 at 3.44 Å) [distorted cuboctahedron]", "Pd": "5 Mg (2 at 2.74, 1 at 2.77 and 2 at 2.89 Å) and 4 Y (1 at 2.98, 2 at 3.01 and 1 at 3.04 Å)"}, "shortest_distances_of_other_pairs_Å": {"Pd–Pd": 3.31, "Y–Y": 3.8}, "lowest_mixture_of_other_formulas": [{"formula": "YMg2Pd", "space_group": "Cmcm", "share_of_atoms": 0.571, "formation_energy_eV_per_atom": -0.532, "structure_is_by_analogy": true}, {"formula": "YMgPd", "space_group": "P-62m", "share_of_atoms": 0.429, "formation_energy_eV_per_atom": -0.688, "structure_is_from": "the Materials Project"}], "energy_above_that_mixture_meV_per_atom": 6}, "notes_on_the_results": {"notes": ["The relaxed crystal is itself among the listed phases, one from Alexandria.", "No lower state came from starting with parallel or opposed spins."]}, "run_times": {"relaxation_and_ground_state": ["The learned potential PET-MAD, first guess at the structure, which DFT may not use (7 atoms): 15 s on 4 vCPUs (AMD EPYC).", "r²SCAN single point, 9 runs (7 atoms): from 10 s (240 k-points, light settings) to 25 s (240 k-points, spin-polarised, light settings) on 4 vCPUs (AMD EPYC), summing to 2.4 min.", "r²SCAN single point, 4 runs (14 atoms, spin-polarised, light settings): from 12 s (96 k-points) to 20 s (120 k-points) on 16 vCPUs (AMD EPYC), summing to 61 s.", "r²SCAN relaxation, 2 runs (7 atoms): 10 s (240 k-points, 5 steps) and 13 s (576 k-points, 4 steps) on 16 vCPUs (AMD EPYC).", "r²SCAN single point with band energies (7 atoms, 288 k-points, bands at 424 k-points): 11 s on 16 vCPUs (AMD EPYC).", "Together these used 36 vCPU-minutes."]}}